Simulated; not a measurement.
{"property": "XPS core-level shifts at a defect", "host": "crystalline InGaZnO₄, with Ga and Zn ordered in rows", "formula": "InGaZnO4", "space_group": "P2/m", "defect": "Zn on a site of Ga next to a vacancy of O", "symbol": "Zn_Ga–v_O(-1)", "charge": -1, "series": ["Core-level shifts of the host's atoms around native defects in crystalline InGaZnO₄, with Ga and Zn ordered in rows"], "method": "Every value is calculated by DFT, and not measured, in the plane-wave PAW program VASP 6.6.1. The cell has 168 sites, on a lattice from r²SCAN in our DFT code, with one mean-value k-point, a cutoff of 410 eV, a finer grid for the density than usual and the PAW files Ga_d_GW, In_d, O and Zn. The start is the lowest state of this charge in an earlier search of many sites, shapes and spins, in r²SCAN and HSE06. Its relaxation is in the meta-GGA r²SCAN, as a closed shell. That state's bonds, charges and core levels are used to choose at most three atoms, within 5.5 Å of the defect. On that structure, r²SCAN, the screened hybrid HSE06 and the GGA PBEsol give each one's binding energy as the difference of two total energies (ΔSCF), without and with a whole core hole. Its electron leaves the cell, the valence electrons relax, and the atoms and the other core electrons are held. The hole has no spin, and there is no spin–orbit coupling. Such an energy holds a constant of the PAW file, so only its shift is given, from a reference in the same supercell. Our own code aligns each cell with the perfect one by its far atoms' core levels, and takes out the potential of a charged defect's images, as Kumagai and Oba's point charges (Phys. Rev. B 89, 195205) in the crystal's calculated static permittivity. Bader charges are from critic2, with the smooth valence density summed in the whole density's basins, so they can differ from all-electron ones. The warm-ups start from neutral atoms' density, which in a charged cell draws a harmless warning from VASP's mixer (BRMIX).", "definitions": "A positive shift is to a higher binding energy. It's that between two peaks of one sample, with one Fermi level, in the limit of few defects. A defect that moves the Fermi level also moves all the peaks together, which isn't counted. A charged defect's own potential is counted, with no screening by free carriers or by a nearby defect of the other sign. The initial-state part is from the Kohn–Sham core level in the ground state, and the screening part is the rest, which is negative where the electrons screen the hole better than at the reference. The final state is the one that an SCF with a closed shell reached, and there are no satellites, widths or intensities. Few atoms lie beside a dilute defect, so a shift doesn't show that its peak could be seen. A small v is a vacancy.", "lab_check": "This method missed its lab check, whose mark was a mean miss of 25%. On 36 shifts of a host's atom with one or two known bonds changed, r²SCAN's mean miss was 0.63 eV, or 56% of the measured shifts' mean size (59% in HSE06 and 52% in PBEsol). Of the 34 that were measured at 0.3 eV or more, it gave 33 the right sign and 1 almost no shift, but it gave the smaller shift of Si–H in silicon the wrong sign. All are lines of O, C, Si, Ge or As, so no metal's line was checked, and none was measured at a lone defect in a bulk crystal. They are of the same bond at a surface, at an interface or in a film, where its strain, screening and charge differ. Our shift was too large in 13 of the 14 where our defect was charged (mostly O–H), and too small in 15 of the 22 where it was neutral. On 6 shifts between two forms of a guest, mostly in heavily doped or implanted samples, r²SCAN's mean miss was 2.55 eV (89%), with every sign right. Most of that miss is from two shifts in SiO₂ between forms of opposite charge, which it made about 2.5 times too large.", "known_error": "In our tests in r²SCAN, a cell about twice as large moved 35 shifts at 16 charged defects by a mean 0.02 eV (1.5% of their mean size) and at most 0.08, and 12 shifts at 6 neutral ones by a mean 0.04 eV (6%) and at most 0.15, at a deep defect in silicon. A cutoff of 600 eV with harder PAW files for the light elements moved 20 shifts by a mean 0.01 eV (0.7%). Like atoms' core levels in the perfect cells differ by up to 0.04 eV, and mostly by under 0.01, so a shift of under 0.1 eV means little. Searching 61 defects again, with three times the random moves, found a lower state at 7 of their 183 stable charges (4%).", "lines": [{"line": "Zn 2p", "atom": "Zn1", "which": "part of the defect itself, on no site of Zn's own or sharing one", "neighbours_in_r²SCAN": "4 O at 2.04 to 2.21 Å", "Bader_charge_in_r²SCAN_e": 1.05, "against": "the line of Zn in the perfect crystal", "shift_eV": {"r²SCAN": -0.47, "HSE06": -0.52, "PBEsol": -0.41}, "agreement_between_methods": "The three methods agree on the sign. They span 0.11 eV, or 24% of their mean size.", "parts_in_r²SCAN_eV": {"initial_state": 0.13, "screening": -0.6}, "alignment_and_images_included_in_r²SCAN_eV": -0.35, "reference_sites_in_r²SCAN": [{"neighbours": "5 O at 1.97 to 2.34 Å", "Bader_charge_e": 1.33}]}, {"line": "O 1s", "atom": "O6", "which": "the O whose bonds the defect changes most, or one of several such, which is on or near a site of its own, 2.1 Å from the nearest part of the defect", "neighbours_in_r²SCAN": "1 Ga at 1.86 Å and 3 Zn at 1.95 to 2.20 Å", "Bader_charge_in_r²SCAN_e": -1.29, "against": "the line of O on the same kind of site in the perfect crystal", "shift_eV": {"r²SCAN": -0.93, "HSE06": -0.98, "PBEsol": -0.85}, "shift_from_the_mean_line_of_all_its_sites_eV": {"r²SCAN": -0.66, "HSE06": -0.71, "PBEsol": -0.59}, "agreement_between_methods": "The three methods agree on the sign. They span 0.13 eV, or 14% of their mean size.", "parts_in_r²SCAN_eV": {"initial_state": -0.8, "screening": -0.13}, "alignment_and_images_included_in_r²SCAN_eV": -0.34, "reference_sites_in_r²SCAN": [{"share": 0.25, "neighbours": "2 Ga at 1.88 to 2.15 Å and 2 Zn at 1.97 to 1.98 Å", "Bader_charge_e": -1.3, "shift_from_the_mean_eV": 0.07}, {"is_this_atom's": true, "share": 0.25, "neighbours": "2 Ga at 1.89 to 1.90 Å and 2 Zn at 1.99 to 2.34 Å", "Bader_charge_e": -1.3, "shift_from_the_mean_eV": 0.27}, {"share": 0.25, "neighbours": "1 Zn at 1.98 Å and 3 In at 2.15 to 2.17 Å", "Bader_charge_e": -1.28, "shift_from_the_mean_eV": -0.24}, {"share": 0.25, "neighbours": "1 Ga at 1.94 Å and 3 In at 2.21 to 2.23 Å", "Bader_charge_e": -1.3, "shift_from_the_mean_eV": -0.1}]}, {"line": "Ga 2p", "atom": "Ga17", "which": "of the Ga at and around the defect, the one with the largest initial-state shift, which is on or near a site of its own, 3.3 Å from the nearest part of the defect", "neighbours_in_r²SCAN": "5 O at 1.86 to 2.20 Å", "Bader_charge_in_r²SCAN_e": 1.91, "against": "the line of Ga in the perfect crystal", "shift_eV": {"r²SCAN": -0.48, "HSE06": -0.51, "PBEsol": -0.46}, "agreement_between_methods": "The three methods agree on the sign. They span 0.05 eV, or 10% of their mean size.", "parts_in_r²SCAN_eV": {"initial_state": -0.46, "screening": -0.02}, "alignment_and_images_included_in_r²SCAN_eV": -0.33, "reference_sites_in_r²SCAN": [{"neighbours": "5 O at 1.88 to 2.15 Å", "Bader_charge_e": 1.93}]}], "structure_in_r²SCAN": {"shape": "One Zn lies on a 5-fold site of Ga, with 4 O at 2.04 to 2.21 Å. A 4-fold site of O is empty, 1.66 Å from the Zn. Of the host's other atoms, these have drawn together: Zn–Zn from 3.30 to 2.66 Å. The empty site of O is of kind 1 of 4, which has 2 Ga at 1.88 to 2.15 Å and 2 Zn at 1.97 Å in the perfect crystal.", "largest_force_eV_per_Å": 0.03, "triplet_above_the_closed_shell_at_this_structure_and_k_point_eV": 1.73, "nearest_and_most_shifted_atoms": {"columns": "atom, x, y and z (Å from the defect's middle), Bader charge (e), and initial-state shift (eV; Ga 2p, O 1s and Zn 2p) from its own site in the perfect crystal, or for one of the defect's own atoms from its reference", "rows": ["Zn1 -0.707 -0.407 0.153 +1.05 +0.13", "Zn2 0.781 1.984 0.211 +0.88 +0.40", "Zn3 2.114 -0.324 0.209 +0.88 +0.41", "O4 -0.895 -0.517 2.178 -1.28 -0.62", "O5 -0.848 -2.432 -0.128 -1.29 -0.80", "O6 -2.538 0.475 -0.124 -1.29 -0.80", "O7 -0.782 -0.449 -2.058 -1.30 -0.37", "Ga8 0.742 0.426 -2.546 +1.87 -0.21", "O9 0.709 2.237 -2.111 -1.30 -0.06", "O10 2.296 -0.509 -2.121 -1.30 -0.08", "O11 0.787 2.337 2.218 -1.28 -0.41", "O12 2.427 -0.496 2.215 -1.28 -0.39", "O13 -0.871 3.176 -0.157 -1.30 -0.36", "Zn14 -0.915 -2.411 -2.328 +1.34 -0.39", "O15 2.326 -2.349 -0.164 -1.30 -0.35", "Zn16 -2.552 0.411 -2.326 +1.34 -0.40", "Ga17 -2.526 2.316 0.144 +1.91 -0.46", "Ga18 0.749 -3.345 0.138 +1.91 -0.45", "O19 4.065 0.454 -0.043 -1.30 -0.43", "O20 -2.523 2.376 -2.054 -1.31 -0.43", "O21 0.801 -3.374 -2.057 -1.31 -0.42"]}, "primitive_cell_Å": ["6.6346 0.0248 0.0275", "-1.6479 2.8543 0.0000", "1.6985 0.9806 8.6074"], "supercell_matrix": [[-2, -3, 1], [0, 3, -1], [-1, -3, -1]], "nearest_image_Å": 13.2}, "run_times": ["r²SCAN relaxation in VASP, with core levels and a triplet's single point (167 atoms): 2,645 s on 16 vCPUs (AMD EPYC).", "r²SCAN relaxation of the perfect cell in VASP, with core levels (168 atoms): 1,183 s on 16 vCPUs (AMD EPYC).", "r²SCAN single point in VASP, and its Bader charges in critic2, 2 runs (167 to 168 atoms): 760 to 834 s each on 16 vCPUs (AMD EPYC, Intel Xeon).", "r²SCAN single points without a core hole and with each, in VASP, from a semilocal warm-up, 4 runs (167 to 168 atoms): 829 to 2,516 s each on 16 vCPUs (AMD EPYC, Intel Xeon).", "HSE06 single point without a core hole, in VASP, from a semilocal warm-up, 2 runs (167 to 168 atoms): 3,205 to 3,777 s each on 16 vCPUs (AMD EPYC, Intel Xeon).", "HSE06 single point with a core hole, in VASP, from a semilocal warm-up, 9 runs (167 to 168 atoms): 2,747 to 3,976 s each on 16 vCPUs (AMD EPYC, Intel Xeon).", "PBEsol single points without a core hole and with each, in VASP, from a semilocal warm-up, 4 runs (167 to 168 atoms): 487 to 3,202 s each on 16 vCPUs (AMD EPYC).", "PBEsol single point without a core hole, in VASP, from a semilocal warm-up (168 atoms): 293 s on 16 vCPUs (AMD EPYC)."]}